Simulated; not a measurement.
{"formula": "LaRh2Al3", "space_group": "P6/mmm", "property": "electric field gradients and quadrupole couplings", "method": {"name": "r²SCAN", "program": "dft", "known_error": "In our tests on 74 crystals, none a known magnet or with a U, 83 quadrupole couplings lay typically 10% from the measured ones, but small ones can be far off, and in four salts with nearly degenerate d orbitals Fe's Mössbauer splittings were mostly 1.6 to 3 times too large."}, "notes": ["The gradients are for atoms at rest. Vzz is the tensor's principal value of largest size. A coupling is the size of eQVzz/h, for the isotope's tabulated quadrupole moment Q (Stone, IAEA, INDC(NDS)-0833, 2021).", "The gradients are those of the magnetic state, whose order, uneven filling of the orbitals or slight distortion can give a site a gradient or an asymmetry that the structure's symmetry forbids. Where it makes a site's atoms differ, the largest is given. An NQR line leaves out the hyperfine field of that order, which would split it."], "caution": "Some of these results are doubtful; see the notes after them.", "values": {"sites": {"La": {"Vzz_1e21_V_per_m2": 21.7, "asymmetry": 0.0, "isotope": "139La", "quadrupole_coupling_size_MHz": 108, "highest_NQR_line_MHz": 23.2}, "Rh": {"Vzz_1e21_V_per_m2": 3.71, "asymmetry": 0.0}, "Al": {"Vzz_1e21_V_per_m2": -2.95, "asymmetry": 0.87, "Vzz_axis": "along c", "isotope": "27Al", "quadrupole_coupling_size_MHz": 10.5, "highest_NQR_line_MHz": 2.83}}}, "structure": {"cell": {"a": 5.541, "c": 4.073}, "sites": [["La", "1a", 0, 0, 0], ["Rh", "2c", "1/3", "2/3", 0], ["Al", "3g", 0.5, 0, 0.5]], "relaxed_in": "r²SCAN", "starting_structure": "a calculated one from the Alexandria database"}, "ground_state": {"method": "r²SCAN", "program": "dft", "energy_above_hull_meV_per_atom": 82, "magnetic_order": "ferromagnetic", "kind_of_order_is_decided_in_this_method": false}, "notes_on_the_results": {"notes": ["By Löwdin's projections, Al's p orbital along the axis of Vzz holds 0.83 electrons, and the two across it 0.68 each on average. These counts move charge from anions to cations, so they compare only between sites with like neighbours, and to about 0.03 electron. In our tests an imbalance of under 0.2 electron followed the gradient poorly.", "At La and Rh, a coarser mesh of k-points may change the gradient by up to a quarter, or by 0.04 × 10²¹ V/m² where it is small.", "Where the asymmetry is near 1, Vzz's sign and axis say little.", "The remaining notes are on the crystal's structure and ground state.", "Another structure of this formula, one from Alexandria in space group Cmcm, lies 53 meV per atom below the crystal.", "The magnetic order is undecided, since a rougher run with opposed spins, which are slight within the atomic spheres, ended near or below parallel spins and wasn't followed up. DFT often gives a metal weak moments that the real one lacks, so this one's may not be real."]}, "run_times": {"this_property": ["r²SCAN single point with electric field gradients, 2 runs (6 atoms, spin-polarised): 19 s (2,304 k-points) and 42 s (4,500 k-points) on 16 vCPUs (Intel Xeon).", "r²SCAN single point (6 atoms, 972 k-points, spin-polarised): 30 s on 4 vCPUs (Intel Xeon).", "Together these used 18 vCPU-minutes."]}}